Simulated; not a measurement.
{"formula": "Sc3As2Te", "space_group": "P6_3/mmc", "property": "surface energy and work function", "of": {"face": "(1 0 -1 1)", "terminations": ["Te (out of AsTe), with Sc (out of 3 Sc) at 0.79 Å, Sc at 1.46 Å, As (out of AsTe) at 1.67 Å, Sc at 2.53 Å, As at 2.82 Å, AsTe at 3.38 Å and 3 Sc at 4.22 Å beneath it as cut", "Sc, with As at 1.37 Å, Te (out of AsTe) at 1.92 Å, 2 Sc (out of 3 Sc) at 2.73 Å, Sc at 3.37 Å, As (out of AsTe) at 3.59 Å and As at 4.15 Å beneath it as cut"]}, "method": {"name": "r²SCAN on a slab", "program": "dft", "known_error": "In our r²SCAN tests, work functions were 0.2 eV too low on average and up to 0.7 (37 faces of 16 crystals), and five elements' mean surface energies within 21% of measurement; compounds' are untested."}, "notes": ["The surface stress is rough: in our test on one face of a metal, it went from 0.8 to 1.9 N/m with the mesh and the thickness.", "The cut isn't flat, but goes round some atoms.", "The cut breaks 10.2 Sc–As (2.68 to 2.76 Å) and 6.4 Sc–Te (2.99 Å) bonds per nm², for the two new faces together.", "The slab's two sides differ, so its energy and stress are their means, and any pair of numbers is in the order of the terminations.", "The slab is bare and stoichiometric. A learned potential (PET-OMat) chose its cut and starting positions, from which r²SCAN relaxed it, with its middle held. A reconstruction may have been missed, and no other thickness was tried.", "The values leave out spin–orbit coupling."], "structure": {"cell": {"a": 3.955, "c": 19.525}, "sites": [["Sc", "2a", 0, 0, 0], ["Sc", "4f", "1/3", "2/3", 0.1514], ["As", "4f", "1/3", "2/3", 0.5795], ["Te", "2b", 0, 0, 0.25]], "relaxed_in": "r²SCAN", "starting_structure": "a guess, made by putting other elements into another crystal's structure, and relaxing or resizing it with learned potentials", "slab": {"atoms": 48, "thickness_A": 13.5, "surface_cell": {"a": 3.95, "b": 19.92, "gamma": 84.3}}}, "values": {"mean_surface_energy_J_per_m2": 1.01, "work_function_eV": [3.8, 2.79], "mean_tensile_surface_stress_averaged_over_directions_N_per_m": 1.1, "outer_atoms_move_out_from_slab_middle_A": [{"Te": 0.07}, {"Sc": -0.61}]}, "ground_state": {"method": "r²SCAN", "program": "dft", "energy_above_hull_meV_per_atom": 0, "magnetic_order": "none"}, "notes_on_the_results": {"notes": ["Another cut of this face gives 1.09 J/m², as the mean of its two sides."]}, "run_times": {"this_property": ["The learned potential PET-OMat, first guess at the structure, which DFT may not use (12 atoms): 8 s on 4 vCPUs (Intel Xeon).", "The learned potential PET-OMat, screening and relaxations of candidate slabs, 3 runs (at most 112 atoms): from 29 s (1 face) to 3.5 min (15 faces) on 16 vCPUs (AMD EPYC), summing to 5.5 min.", "r²SCAN relaxation in a fixed cell, 4 runs (cell with vacuum): from 45 s (24 atoms, 60 k-points, 4 steps) to 3.6 min (48 atoms, 20 k-points, 6 steps) on 16 vCPUs (AMD EPYC), summing to 8.0 min.", "r²SCAN single point, 7 runs: from 34 s (12 atoms, 798 k-points) to 2.5 min (48 atoms, 42 k-points, cell with vacuum) on 16 vCPUs (AMD EPYC), summing to 8.2 min.", "Together these used 5.8 vCPU-hours.", "These runs were for 4 cuts of its faces together."]}}